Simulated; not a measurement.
{"formula": "Rb2LiNiCl6", "space_group": "P-3m1", "property": "band gap", "method": {"name": "HSE06, without phonons or spin–orbit coupling", "program": "The DFT code, with its own PAW data", "known_error": "In our tests on 44 magnetic insulators of 3d metals, HSE06 missed the measured gap, mostly an edge of absorption, by 0.7 eV on average, and was usually too wide."}, "notes": ["HSE06 can hold up moments and open a false gap in a compound that is really a metal, as many with one d electron or a mixed valence are.", "The remaining notes are on the crystal's structure and ground state.", "r²SCAN+U+rVV10 can choose the wrong magnetic order, or give one to a crystal that really has none."], "caution": "The crystal's structure or ground state is in some doubt; see the notes after the results.", "values": {"band_gap_eV": 0.26, "gap_type": null, "least_direct_gap_eV": null, "sizes_of_the_largest_moments_within_atomic_spheres_μB": {"Ni": 1.26}}, "structure": {"cell": {"a": 6.794, "c": 5.929}, "sites": [["Rb", "2d", "1/3", "2/3", 0.257], ["Li", "1a", 0, 0, 0], ["Ni", "1b", 0, 0, 0.5], ["Cl", "6i", 0.1616, 0.8384, 0.7308]], "relaxed_in": "r²SCAN+U+rVV10 (U = 2.4 eV on Ni)", "starting_structure": "a calculated one, made by putting other elements into a structure from the Materials Project or the Crystallography Open Database and relaxing it with the learned potential PET-OMat"}, "ground_state": {"method": "r²SCAN+U+rVV10", "program": "dft", "energy_above_hull_meV_per_atom": 44, "band_gap_eV": 0.0, "magnetic_order": "ferromagnetic", "kind_of_order_is_decided_in_this_method": false}, "notes_on_the_results": {"notes": ["By itself the majority spin has a gap of 0.26 eV, and the minority spin one of 3.59.", "The band edges were sought over the whole zone, but the least direct gap wasn't.", "HSE06's state is the lowest that the DFT code found in a search among other orbitals, spin states and valences, in the ground state's cell and magnetic order.", "It lies 4.0 meV per atom below the state that HSE06 reaches without a search, which has no gap.", "Its orbitals appear to be complex ones, which carry currents even without spin–orbit coupling, since the DFT code gave up the symmetry between k and −k for them.", "Exact exchange can favour those in a structure that is held symmetric, whereas a distortion might favour real orbitals, with another gap.", "The search can miss a lower state, and doesn't try orders of the charges or orbitals that need a larger cell.", "The gap is from a k-mesh of 80 points, and is 1% narrower on one of 252.", "The remaining notes are on the crystal's structure and ground state.", "The magnetic order is undecided, since the lowest states are too close to rank with confidence.", "The crystal comes out as a metal with its U, which suits insulators: a U favours moments, and an order of charges or orbitals that would open a gap can be missed."]}, "run_times": {"this_property": ["HSE06 single point (10 atoms, 80 k-points, spin-polarised): 20 s on 16 vCPUs (Intel Xeon).", "HSE06 search for a lower state of the electrons (10 atoms, 80 k-points, spin-polarised): 5.1 min on 16 vCPUs (Intel Xeon).", "HSE06 single point with a search for the band edges (10 atoms, 80 k-points, spin-polarised): 1.8 min on 16 vCPUs (Intel Xeon).", "HSE06 single point with a search for the band edges, on a denser k-mesh (10 atoms, 252 k-points, spin-polarised): 6.6 min on 16 vCPUs (Intel Xeon).", "Together these used 3.7 vCPU-hours."]}}